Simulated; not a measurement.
{"formula": "GdMo16O44", "space_group": "P1", "property": "Mössbauer parameters", "of": {"nucleus": "155Gd"}, "method": {"name": "r²SCAN", "program": "dft", "known_error": "In our tests its isomer shifts missed 17 measured ones by 0.02 mm/s on average, of a range of 0.7."}, "notes": ["The parameters are for atoms at rest. Velocities are for the γ ray of 86.5 keV. They are calculated without the U, on the structure and in the magnetic order that r²SCAN+U gave. The coupling is eQVzz, for the ground level's tabulated quadrupole moment Q of +1270 mb (Stone, IAEA, INDC(NDS)-0833, 2021).", "The isomer shift is against a source in SmPd₃, from the density at the nucleus by a straight line that is fitted to the measured shifts of 17 sites. Thirteen of those sites are in closely related silicides, and none is in an oxide. In our tests on three metals, Vzz was 0.4 to 1.6 times the measured one.", "Spin–orbit coupling is left out, which can move the gradients at and beside Gd. In our tests it moved some heavy elements' by next to nothing, and Bi's in Bi₂Se₃ by over half.", "The gradients are those of the magnetic state, whose order, uneven filling of the orbitals or slight distortion can give a site a gradient or an asymmetry that the structure's symmetry forbids.", "Where the asymmetry is near 1, the signs and Vzz's axis say little.", "The remaining notes are on the crystal's structure and ground state.", "The gap in r²SCAN+U may be too narrow, but a U on Mo or W can also open a gap in a crystal that is really a metal.", "r²SCAN+U can choose the wrong magnetic order, or give one to a crystal that really has none.", "With a U, an order of the d orbitals can distort a crystal far more than it really does."], "caution": "Some of these results are doubtful; see the notes after them.", "values": {"sites": {"Gd": {"isomer_shift_mm_per_s": 0.62, "quadrupole_coupling_mm_per_s": -3.5, "Vzz_1e21_V_per_m2": -7.96, "asymmetry": 0.95, "Vzz_axis": "towards a neighbouring O"}}}, "structure": {"cell": {"a": 10.869, "b": 10.948, "c": 11.119, "alpha": 90.39, "beta": 118.63, "gamma": 119.74}, "sites": [["Gd", "1a", 0, 0, 0], ["Mo", "1a", 0.19, 0.3315, 0.6195], ["Mo", "1a", 0.2328, 0.5767, 0.387], ["Mo", "1a", 0.2477, 0.6239, 0.859], ["Mo", "1a", 0.2663, 0.8304, 0.1475], ["Mo", "1a", 0.2776, 0.8632, 0.6227], ["Mo", "1a", 0.2928, 0.129, 0.8618], ["Mo", "1a", 0.3003, 0.1479, 0.4406], ["Mo", "1a", 0.3133, 0.4376, 0.1442], ["Mo", "1a", 0.6854, 0.5577, 0.8537], ["Mo", "1a", 0.7017, 0.8483, 0.5596], ["Mo", "1a", 0.7131, 0.1258, 0.3746], ["Mo", "1a", 0.7131, 0.8744, 0.1362], ["Mo", "1a", 0.7319, 0.1666, 0.8489], ["Mo", "1a", 0.7588, 0.3736, 0.1448], ["Mo", "1a", 0.7712, 0.4246, 0.6111], ["Mo", "1a", 0.8056, 0.6671, 0.3724], ["O", "1a", 0.009, 0.4829, 0.2572], ["O", "1a", 0.0445, 0.7771, 0.498], ["O", "1a", 0.086, 0.8316, 0.0824], ["O", "1a", 0.1709, 0.086, 0.2523], ["O", "1a", 0.1766, 0.007, 0.9235], ["O", "1a", 0.1868, 0.2091, 0.7566], ["O", "1a", 0.2027, 0.1879, 0.5095], ["O", "1a", 0.2263, 0.4589, 0.497], ["O", "1a", 0.2258, 0.4776, 0.7425], ["O", "1a", 0.2297, 0.4977, 0.9966], ["O", "1a", 0.2414, 0.4468, 0.2562], ["O", "1a", 0.2459, 0.2556, 0.0799], ["O", "1a", 0.2634, 0.7197, 0.4985], ["O", "1a", 0.2672, 0.765, 0.0021], ["O", "1a", 0.2709, 0.7537, 0.7485], ["O", "1a", 0.2735, 0.7131, 0.2566], ["O", "1a", 0.3097, 0.0293, 0.7517], ["O", "1a", 0.3223, 0.0064, 0.5012], ["O", "1a", 0.4511, 0.0148, 0.2515], ["O", "1a", 0.4591, 0.4364, 0.7483], ["O", "1a", 0.4956, 0.6877, 0.4962], ["O", "1a", 0.502, 0.2709, 0.009], ["O", "1a", 0.5023, 0.3103, 0.5013], ["O", "1a", 0.5071, 0.7298, 0.9906], ["O", "1a", 0.5385, 0.5593, 0.2453], ["O", "1a", 0.5429, 0.9842, 0.743], ["O", "1a", 0.6852, 0.9938, 0.5049], ["O", "1a", 0.6881, 0.9674, 0.2446], ["O", "1a", 0.7246, 0.2861, 0.7438], ["O", "1a", 0.7358, 0.2503, 0.2462], ["O", "1a", 0.7359, 0.2776, 0.5015], ["O", "1a", 0.7389, 0.2331, 0.9996], ["O", "1a", 0.7524, 0.7387, 0.9195], ["O", "1a", 0.7589, 0.5533, 0.7426], ["O", "1a", 0.7668, 0.4933, 0.9993], ["O", "1a", 0.7737, 0.5392, 0.5012], ["O", "1a", 0.7779, 0.521, 0.2515], ["O", "1a", 0.7964, 0.8094, 0.4871], ["O", "1a", 0.8252, 0.8007, 0.2426], ["O", "1a", 0.8281, 0.9979, 0.0728], ["O", "1a", 0.8313, 0.9052, 0.7473], ["O", "1a", 0.9092, 0.1619, 0.9057], ["O", "1a", 0.9669, 0.2264, 0.5003], ["O", "1a", 0.9909, 0.5164, 0.741]], "relaxed_in": "r²SCAN+U (U = 2.7 eV on Mo)", "starting_structure": "a calculated one from the Open Quantum Materials Database"}, "ground_state": {"method": "r²SCAN+U", "program": "dft", "energy_above_hull_meV_per_atom": 2, "magnetic_order": "ferrimagnetic"}, "notes_on_the_results": {"notes": ["No hyperfine field is given, since in our tests at Eu and Gd its contact part was 3 to 8 times the whole measured field.", "By the DFT code in r²SCAN the crystal is a metal, with moments of up to 6.88 μB, so these values are of another state than the DFT code's in r²SCAN+U.", "The remaining notes are on the crystal's structure and ground state.", "The crystal's relaxation began in space group R-3 with 61 atoms in the primitive cell, and didn't keep that symmetry.", "Against the structure on which the magnetic orders were first compared, the lowest one's relaxation shifts atoms by up to 0.10 Å.", "The electrons with a U may settle in several states, and this is the lowest that a search found in this cell."]}, "run_times": {"this_property": ["r²SCAN single point, 2 runs (61 atoms, spin-polarised): 5.4 min (12 k-points) and 56 min (120 k-points) on 16 vCPUs (AMD EPYC).", "r²SCAN single point with electric field gradients, 2 runs (61 atoms, spin-polarised): 20 min (4×4×4 k-mesh) and 70 min (5×5×5 k-mesh) on 16 vCPUs (AMD EPYC).", "Together these used 41 vCPU-hours."]}}